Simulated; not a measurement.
{"formula": "V6C2N", "space_group": "P-31m", "property": "optical response and colour of a metal", "method": {"name": "r²SCAN", "program": "dft", "known_error": "In our tests on 21 metals, its reflectance near 633 nm missed the measured one by 4 percentage points in the median, but by 19 to 28 in copper, TiN and AuAl₂, and in an earlier test by 38 in VN."}, "notes": ["The spectrum is that of independent particles, without local fields or spin–orbit coupling. The free electrons' damping isn't calculated, but taken as 0.1 eV. The transitions between bands are smeared by 0.1 eV, and their lifetimes, which would smooth peaks and dips, are left out.", "A reflectance is a flat surface's at normal incidence, and the colour is that of its mirror reflection in daylight. They and ε are means over polarisations. The film is free-standing and has that mean ε, and the sunlight is AM1.5G. The sphere is far smaller than the wavelength, and a value for a range is a mean over photon energy.", "The lowest plasmon is taken as the first energy at which ε₁ rises through zero with an ε₂ under 2, or under 5 if that zero is sharp. The strongest peak of energy loss can lie far higher. Over 8 eV ε₁ often grazes zero, so the plasmon can be many eV wide, and another zero could have counted. Its energy hasn't been tested against measurement."], "values": {"unscreened_plasma_energy_of_free_electrons_eV": 3.29, "least_unscreened_plasma_energy_over_polarisations_eV": 2.89, "polarisation_of_plasmon_and_onset": "along c", "lowest_plasmon_eV": 13.56, "interband_onset_eV": null, "reflectance_percent": {"450 nm": 53, "550 nm": 58, "633 nm": 58, "650 nm": 58}, "permittivity_at_633_nm": {"ε1": 4.1, "ε2": 30}, "interband_ε2": {"0.5 eV": 51, "0.75 eV": 44, "1 eV": 38, "1.25 eV": 34, "1.5 eV": 31, "2 eV": 30, "3 eV": 20, "5 eV": 8.1}, "colour_CIELAB": {"L*": 81, "a*": -1, "b*": 3, "C*": 4}, "sunlight_absorbed_by_an_opaque_piece_percent": 41, "daylight_through_a_10_nm_film_percent": 16, "width_of_hyperbolic_range_eV": 0.0, "absorption_of_a_small_sphere_in_water_um2_per_um3": {"400 to 700 nm": 11, "700 to 1350 nm": 3.9}, "mean_interband_ε2_from_800_to_2500_nm": 39}, "structure": {"cell": {"a": 4.961, "c": 4.477}, "sites": [["V", "6k", 0.3403, 0, 0.2589], ["C", "2c", "1/3", "2/3", 0], ["N", "1b", 0, 0, 0.5]], "relaxed_in": "r²SCAN", "starting_structure": "a calculated one, made by putting other elements into a structure from the Materials Project or the Crystallography Open Database and relaxing it with the learned potential PET-OMat"}, "ground_state": {"method": "r²SCAN", "program": "dft", "energy_above_hull_meV_per_atom": 0, "magnetic_order": "none"}, "notes_on_the_results": {"notes": ["The free electrons' plasma energy is 3.29 eV (2.9 across c and 4.0 along c). The plasmon is given for light polarised along c, where the crystal conducts best. That polarisation's ε₁ first rises through zero at 1.11 eV, but with an ε₂ of 34 that is too damped to count as a plasmon. The lowest zero that is sharp, or has little loss, is the plasmon at 13.56 eV.", "Up to 8 eV, the mean ε₂ of the transitions between bands has a local peak of 10 at 5.8 eV. For light polarised along c, the ε₂ of the transitions between bands is already over 1 at 0.3 eV, the lowest energy that is looked at, so no onset is given. A clear window, in which it stays under 1 just above the plasmon, is looked for only where the plasmon lies under 5 eV.", "The absorption of a small sphere of it in water has no strong, clear peak between 0.5 and 5 eV, but rises to 60 μm² per μm³ by 5 eV. The sphere's plasmon needs ε₁ near −3.5 and a small ε₂.", "From 5.13 eV to 6.09 eV, ε₁ is negative for one polarisation and positive for another, and that is the widest of several such stretches. But to count as hyperbolic it has to be larger in size than ε₂ in both, and no such range is 0.05 eV wide. Within that stretch it comes nearest at 5.74 eV, where ε is 1.5 + 10i across c and −1.6 + 11i along c."]}, "run_times": {"this_property": ["r²SCAN single point with independent-particle optics (9 atoms, 768 k-points, 110 bands, k·p interpolation between the k-points): 79 s on 4 vCPUs (AMD EPYC)."]}}